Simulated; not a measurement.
{"formula": "CoNi2Cu", "space_group": "P4/mmm", "property": "magnetic ground state among collinear orders", "method": {"name": "r²SCAN", "program": "dft", "known_error": "On metals of V to Ni other than oxides and halides in our tests, it told rightly whether a magnet has a net moment or is an antiferromagnet in 82 of 96, made strong magnets' net moments 14% too large on average, and gave moments to 13 of 22 that have no magnetic order. Its competing phases and elements may have used any of our builds. Put on one zero, their energies agreed within 0.13 meV per atom in nine of ten, but about one magnetic run in fifty ended in another state."}, "notes": ["The moments are spins alone, and a site's is that within a sphere whose radius is about 0.4 of its atom's shortest bond.", "Moments that are too large can reverse the polarisation's sign, as they do in iron.", "r²SCAN puts the magnetic metals Cr, Fe and Co too low in energy beside many of their compounds, so one that has been made can seem unstable, most of all where that element is among its competing phases.", "In our tests r²SCAN made most magnetic metals' net moments too large, a few by over half. A weak moment can be several times too large, and even a large one may not be real."], "caution": "Some of these results are doubtful; see the notes after them.", "values": {"magnetic_order": "ferromagnetic", "kind_of_order_is_decided_in_this_method": true, "net_moment_μB_per_formula_unit": 3.1, "magnetisation_T": 0.84, "site_moments_μB": {"Co": 2.03, "Ni": 0.67}, "spin_polarisation_at_fermi_level_percent": -61, "list_of_orders": [{"order": "parallel spins", "energy_meV_per_magnetic_atom": 0}, {"order": "spins opposed in none of the Co–Co pairs at 2.48 Å, none at 3.51 Å and half at 6.98 Å", "energy_meV_per_magnetic_atom": 4.3}, {"order": "spins opposed in none of the Co–Co pairs at 2.48 Å, none at 3.51 Å and all at 6.98 Å", "energy_meV_per_magnetic_atom": 7.2}, {"order": "spins opposed in 1/4 of the Co–Co pairs at 2.48 Å, half at 3.51 Å and none at 6.98 Å", "energy_meV_per_magnetic_atom": 73}, {"order": "spins opposed in all of the Co–Co pairs at 2.48 Å, none at 3.51 Å and none at 6.98 Å", "energy_meV_per_magnetic_atom": 148}]}, "structure": {"cell": {"a": 2.483, "c": 6.981}, "sites": [["Co", "1a", 0, 0, 0], ["Ni", "2h", 0.5, 0.5, 0.2433], ["Cu", "1b", 0, 0, 0.5]], "relaxed_in": "r²SCAN", "starting_structure": "a calculated one from the Alexandria database"}, "ground_state": {"method": "r²SCAN", "program": "dft", "energy_above_hull_meV_per_atom": 35}, "notes_on_the_results": {"notes": ["By their coarse meshes of k-points, the list's energies can be several meV off.", "The polarisation is averaged over about 0.1 eV, and is negative since it favours the minority spin.", "This is the lowest state found from 12 collinear starts. The list's distances and energies, per Co or Ni atom, are from rougher runs with fewer k-points, on the structure relaxed from parallel spins. With the two compared states relaxed and with the full k-points, the best other state of short period (spins opposed in none of the pairs at 2.48 Å, none at 3.51 Å and all at 6.98 Å) lies 7.1 meV per Co or Ni atom higher. An order that turns over less often, as with two layers up and two down, or unevenly, as with one spin in four, lies closer to parallel spins, at +4.3 meV per Co or Ni atom with the full k-points, but isn't counted as the best other state. The list leaves out further states, from +120 up."]}}